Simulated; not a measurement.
{"formula": "V3MoRu", "space_group": "C2/m", "property": "Mössbauer parameters", "of": {"nucleus": "99Ru"}, "method": {"name": "r²SCAN", "program": "dft", "known_error": "In our tests its isomer shifts missed 11 measured ones by 0.06 mm/s on average, of a range of 1.9."}, "notes": ["The parameters are for atoms at rest. Velocities are for the γ ray of 89.4 keV. The coupling is eQVzz, for the excited level's tabulated quadrupole moment Q of +231 mb (Stone, IAEA, INDC(NDS)-0833, 2021).", "The isomer shift is against Ru metal, from the density at the nucleus by a straight line that is fitted to the measured shifts of 11 sites. Four of those are complex ions, which we calculated in salts of our own choice. We haven't compared this nucleus's calculated couplings with measured ones."], "structure": {"cell": {"a": 12.459, "b": 4.252, "c": 5.204, "beta": 97.96}, "sites": [["V", "4i", 0.0021, 0, 0.2484], ["V", "4i", 0.1985, 0, 0.6503], ["V", "4i", 0.3997, 0, 0.0497], ["Mo", "4i", 0.3992, 0, 0.5509], ["Ru", "4i", 0.1997, 0, 0.1444]], "relaxed_in": "r²SCAN", "starting_structure": "a guess, made by putting other elements into another crystal's structure, and relaxing or resizing it with learned potentials"}, "values": {"sites": {"Ru": {"isomer_shift_mm_per_s": 0.16, "quadrupole_coupling_mm_per_s": -0.13, "Vzz_1e21_V_per_m2": -1.63, "asymmetry": 0.1, "Vzz_axis": "at 43° to its shortest bond (to V)"}}}, "ground_state": {"method": "r²SCAN", "program": "dft", "energy_above_hull_meV_per_atom": 0, "magnetic_order": "none"}, "notes_on_the_results": {"notes": ["By Löwdin's projections, Ru's d orbitals hold 7.32 electrons, and dxy + dx²−y² − (dxz + dyz)/2 − dz² is 0.00, with z along the axis of Vzz. These counts move charge from anions to cations, so they compare only between sites with like neighbours, and to about 0.03 electron. A positive imbalance makes Vzz more positive, but uneven p orbitals, which aren't counted, often outweigh it."]}, "run_times": {"this_property": ["r²SCAN single point with electric field gradients, 2 runs (10 atoms): 29 s (1,440 k-points) and 40 s (3,234 k-points) on 16 vCPUs (AMD EPYC).", "r²SCAN single point (10 atoms, 672 k-points): 19 s on 16 vCPUs (AMD EPYC).", "Together these used 23 vCPU-minutes."]}}